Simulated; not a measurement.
{"formula": "Ba5Gd8Zn4O21", "space_group": "I4/m", "property": "electronic permittivity and Born charges", "method": {"name": "HSE06 perturbation theory, with the ions held, on the structure from r²SCAN, in its magnetic order and averaged over that order's domains", "program": "dft", "known_error": "In our tests of HSE06 on 15 magnetic insulators, beside four in which it gave no value or didn't finish, the electronic permittivity was typically 6% from the measured one, and no crystal's mean error was much over 10%, except in two compounds of Eu, whose values were 20 and 51% too high."}, "notes": ["The indices and the reflectance, at normal incidence, hold well below the gap and above the vibrations, and the polarisability is by Clausius and Mossotti's relation. A single permittivity is a mean over directions, and the single index and the reflectance follow from the mean electronic permittivity. The principal indices are listed lowest first, and the birefringence is their spread.", "Tensors have x along a and y in the plane of a and b, and a Born tensor is that of the atom at its site's listed position, with a row for each direction of the field. An element's sites are numbered in the structure's order.", "The structure's stability wasn't tested in HSE06.", "The remaining notes are on the crystal's structure and ground state.", "The gap in r²SCAN is typically 20 to 30% too narrow, by our tests.", "r²SCAN can choose the wrong magnetic order, or give one to a crystal that really has none."], "caution": "The crystal's structure or ground state is in some doubt; see the notes after the results.", "values": {"electronic_permittivity": 4.06, "refractive_index": 2.01, "principal_refractive_indices": [2.01, 2.017, 2.017], "birefringence": 0.006, "reflectance_below_the_gap": 0.113, "electronic_polarisability_Å3_per_formula_unit": 67.1, "electronic_permittivity_tensor": [[4.07, 0, 0], [0, 4.07, 0], [0, 0, 4.04]], "born_charges_e": [{"site": "Ba1", "mean": 2.75, "tensor": [[2.61, -0.03, 0], [0.03, 2.61, 0], [0, 0, 3.02]]}, {"site": "Ba2", "mean": 2.74, "tensor": [[2.76, 0.03, 0], [0.06, 2.8, 0], [0, 0, 2.67]]}, {"site": "Gd1", "mean": 3.83, "tensor": [[3.9, -0.29, 0], [-0.26, 3.76, 0], [0, 0, 3.83]]}, {"site": "Gd2", "mean": 3.79, "tensor": [[3.94, 0.05, 0], [-0.03, 3.67, 0], [0, 0, 3.75]]}, {"site": "Zn", "mean": 2.14, "tensor": [[2.31, 0.13, 0], [0.12, 1.73, 0], [0, 0, 2.38]]}, {"site": "O1", "mean": -2.63, "tensor": [[-3.0, 0, 0], [0, -3.0, 0], [0, 0, -1.89]]}, {"site": "O2", "mean": -2.47, "tensor": [[-2.55, 0, 0], [0, -2.72, 0], [0, 0, -2.13]]}, {"site": "O3", "mean": -2.55, "tensor": [[-2.65, -0.06, 0.15], [-0.01, -2.29, -0.54], [0.18, -0.55, -2.72]]}, {"site": "O4", "mean": -2.48, "tensor": [[-2.49, -0.23, -0.1], [-0.27, -2.27, -0.11], [-0.12, -0.15, -2.67]]}]}, "structure": {"cell": {"a": 13.901, "c": 5.763}, "sites": [["Ba", "2a", 0, 0, 0], ["Ba", "8h", 0.1383, 0.4663, 0], ["Gd", "8h", 0.167, 0.7525, 0], ["Gd", "8h", 0.3566, 0.5886, 0], ["Zn", "8h", 0.041, 0.2525, 0], ["O", "2b", 0, 0, 0.5], ["O", "8h", 0.0342, 0.6268, 0], ["O", "16i", 0.0465, 0.8214, 0.2474], ["O", "16i", 0.1467, 0.2599, 0.2446]], "relaxed_in": "r²SCAN", "starting_structure": "a measured one from the Crystallography Open Database"}, "ground_state": {"method": "r²SCAN", "program": "dft", "energy_above_hull_meV_per_atom": 0, "magnetic_order": "antiferromagnetic", "kind_of_order_is_decided_in_this_method": false}, "notes_on_the_results": {"notes": ["The remaining notes are on the crystal's structure and ground state.", "The magnetic order is undecided, since the lowest states are too close to rank with confidence."]}, "run_times": {"this_property": ["HSE06 single point (38 atoms, 3×3×3 k-mesh, spin-polarised): 4.9 min on 16 vCPUs (Intel Xeon).", "HSE06 DFPT permittivity and Born charges with their ground state (38 atoms, 3×3×3 k-mesh, further k-points of its own for the field's response, spin-polarised): 60 min on 32 vCPUs (Intel Xeon).", "Together these used 33 vCPU-hours."]}}